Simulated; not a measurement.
{"step": "cyclo[C(CF3)CHC(CF3)OSiO]* → SiOC(CF3)(CHC(CF3)(O))*", "face": "Ir(111)", "about": "Part of a network of reactions for the thermal atomic layer deposition of Ir on itself. The slab was cut from the crystal at rev-vdW-DF2's lattice (a = 3.859 Å), and is 11.1 Å thick, with its lowest 67% of atoms held. In rev-vdW-DF2's tests of this slab with Cl, CO and an adatom, a finer k-mesh than the energies' moved an energy of adsorption by up to 0.02 eV (1.0%), a wider cell (where the site was the same) by 0.05 eV (2.3%), and more held layers by 0.06 eV (2.9%), where the percentages are of those energies' mean size.", "method": "Plane-wave PAW DFT in our DFT code. rev-vdW-DF2 made the structures and vibrations, from starts that learned potentials proposed, and r²SCAN+rVV10, optB88-vdW and RPBE are single points on those structures. optB88-vdW is close kin to rev-vdW-DF2, so their agreement shows little, and RPBE has no dispersion, so it binds large fragments too weakly. A star marks what is adsorbed. Each fragment is alone in its cell on a clean face, where a film that grows is crowded and rough. Energies are electronic, with no zero-point energy unless they say so. The slab is Ir150, with its lowest 100 atoms held, in a cell of 1.61 nm² by 30 Å, with a dipole correction. Its k-mesh is 2×2 shifted for structures and 3×3 shifted for energies, which are extrapolated from a Gaussian smearing of 0.2 eV. Each energy had a search for lower electronic states. rev-vdW-DF2's also tested for a magnet, and the other methods have spin only where it found one. Wavenumbers are with the slab held still, so by the reduced mass the stretch of a bond to one of its atoms is too low, by up to about half where that atom is much the lighter. Reactants and products are each at their lowest found, and apart, from runs that aren't among those timed here. Atoms count as bonded within 1.22 times the sum of their covalent radii plus 0.1 Å, and hollows of different stacking aren't told apart.", "search": "The learned potential PET-MAD began 18 scans and 40 guesses with the bonds half made, and refined the lowest, which it also tried at 24 other places. Another learned potential climbed from 32 copies of the lowest tops. DFT tried 2 of the lowest paths, and a lower one may exist. Moves between sites and conformers are taken to be faster than the step. One calculator jumped between all these structures, which is the likely cause of any warning on its trajectory's energy.", "known_errors": ["Against 15 barriers of small molecules on Ru, Rh, Ir and NiAl, derived from measurements (three are those of functionals that match molecular beams, one of them RPBE), the mean absolute error was 0.41 eV (46% of the mean size) in rev-vdW-DF2, 0.50 (55%) in r²SCAN+rVV10, 0.35 (39%) in optB88-vdW and 0.16 (18%) in RPBE. On average rev-vdW-DF2 put the 7 from the gas 0.56 eV (77%) too low, the 5 splittings on the surface 0.29 eV (31%) too low and the 3 recombinations 0.28 eV (22%) too high. In rev-vdW-DF2, 29 differences between them of over 0.2 eV (0.87 on average) were 58% off, and 86% had the right sign. So rev-vdW-DF2 missed our pass mark (0.2 eV and 25%, with differences under 50% off and 85% right in sign). RPBE met it. Trends between faces are barely tested. No measured case had a halogen, a precursor or a large ligand, or was on Mo or a silicide.", "A random 162 steps were searched again on PET-MAD alone, about three times as hard and from another seed. In rev-vdW-DF2 its top was over 0.1 eV lower (about 14% of a typical barrier) in 24, and that much higher in 11. Only 10 of the lower ones were converged saddles that lead to the products, and those were at most 0.5 eV lower.", "As a test of the program alone, VASP made r²SCAN+rVV10 single points on the same structures for 1099 steps of smaller fragments without spin. Its barriers differed from our DFT code's by a mean 0.004 eV (0.6% of their mean size), and by at most 0.03."], "outcome": "The top is a saddle that was converged on DFT's forces, with a negative curvature along its mode. DFT relaxations from its two sides gave the structures before and after it. Those could stop at 0.05 eV/Å, so either may be a shelf and no true minimum.", "top_above_the_reactants_eV": {"rev-vdW-DF2": 0.49, "r²SCAN+rVV10": 0.48, "optB88-vdW": 0.6, "RPBE": 0.82, "range": "0.34 eV, 57% of their mean size (0.12 eV without RPBE)"}, "reaction_energy_eV": {"rev-vdW-DF2": 0.25, "r²SCAN+rVV10": 0.15, "optB88-vdW": 0.34, "RPBE": 0.61, "range": "0.46 eV, 136% of their mean size (0.19 eV without RPBE)", "signs": "agree"}, "rates": {"about": "By transition-state theory, at kT/h over the highest in free energy of the top and the two sides, with no tunnelling, diffusion or count of equivalent paths. Where two fragments meet, a constant is per site, and is to be multiplied by both coverages. The adsorbate's atoms vibrate harmonically on a rigid slab, with imaginary modes and those under 50 cm⁻¹ raised to that, which understates the entropy of what is loosely bound.", "°C": [200, 300, 400], "forward": {"rev-vdW-DF2_zero_point_change_to_the_top_eV": -0.04, "rev-vdW-DF2_prefactor_over_the_top_at_300_°C_per_s": "1.5e+12", "log10_rate_constant_per_s": {"rev-vdW-DF2": [7.3, 8.2, 8.8], "r²SCAN+rVV10": [7.4, 8.3, 8.9], "optB88-vdW": [6.1, 7.2, 8.0], "RPBE": [3.8, 5.3, 6.3], "range": [3.6, 3.0, 2.6], "range_without_RPBE": [1.3, 1.1, 0.9]}}, "backward": {"rev-vdW-DF2_zero_point_change_to_the_top_eV": -0.01, "rev-vdW-DF2_prefactor_over_the_top_at_300_°C_per_s": "2.8e+12", "log10_rate_constant_per_s": {"rev-vdW-DF2": [9.9, 10.4, 10.7], "r²SCAN+rVV10": [9.0, 9.6, 10.1], "optB88-vdW": [9.7, 10.2, 10.5], "RPBE": [10.3, 10.7, 10.9], "range": [1.3, 1.1, 0.8], "range_without_RPBE": [0.9, 0.8, 0.6]}}}, "in_rev-vdW-DF2": {"apart": {"cyclo[C(CF3)CHC(CF3)OSiO]*": "C to 1 Ir; O to 1 Ir; Si to 3 Ir", "SiOC(CF3)(CHC(CF3)(O))*": "O to 1 Ir; C to 1 Ir (×3); Si to 3 Ir"}, "along_the_path": {"before": {"eV_against_the_top_on_the_structures_mesh": -0.09, "parting_O13–Si14_Å": 1.85, "bonded": "C to 1 Ir (×3); O to 1 Ir; Si to 3 Ir"}, "top": {"eV_against_the_top_on_the_structures_mesh": 0.0, "parting_O13–Si14_Å": 2.27, "bonded": "C to 1 Ir (×3); O to 1 Ir; Si to 3 Ir"}, "after": {"eV_against_the_top_on_the_structures_mesh": -0.11, "parting_O13–Si14_Å": 2.95, "bonded": "C to 1 Ir (×3); O to 1 Ir; Si to 3 Ir"}}, "at_the_top": {"bonds_to_the_slab_Å": {"C5–Ir(s)": [2.22], "C6–Ir(s)": [2.17], "C8–Ir(s)": [2.14], "O13–Ir(s)": [2.11], "Si14–Ir(s)": [2.33, 2.4, 2.41]}, "own_bonds_Å": {"F1–C2": 1.35, "C2–F3": 1.35, "C2–F4": 1.35, "C2–C5": 1.53, "C5–C6": 1.44, "C6–C8": 1.49, "C8–C9": 1.53, "C9–F10": 1.35, "C9–F11": 1.35, "C9–F12": 1.36, "C8–O13": 1.41, "O13–Si14": 2.27, "C5–O15": 1.4, "Si14–O15": 1.69}, "bader_charge_e": 0.23, "bader_charges_e": {"F1": -0.61, "C2": 1.77, "F3": -0.63, "F4": -0.64, "C5": 0.47, "C6": -0.07, "C8": 0.43, "C9": 1.76, "F10": -0.64, "F11": -0.64, "F12": -0.61, "O13": -0.97, "Si14": 1.78, "O15": -1.28}, "work_function_eV": {"clean": 5.75, "with_it": 5.84}, "d_band_centre_of_the_bonded_atoms_when_clean_eV": -2.13, "largest_move_of_a_slab_atom_Å": 0.35, "wavenumbers_cm-1": "37i 54 62 67 69 80 94 155 179 197 202 224 254 282 297 310 359 398 410 469 472 494 512 543 558 605 610 689 736 738 787 814 907 936 986 1069 1073 1090 1102 1127 1177 1203 1218 1372 3047", "structure_Å": "F1 0.00 0.00 4.62; C2 -0.21 -0.19 3.30; F3 -1.49 0.17 3.04; F4 -0.10 -1.52 3.07; C5 0.80 0.63 2.50; C6 2.08 0.04 2.24; H7 2.23 -0.99 2.58; C8 3.34 0.84 2.09; C9 4.35 0.57 3.21; F10 4.63 -0.75 3.31; F11 5.51 1.23 3.04; F12 3.83 0.96 4.40; O13 3.11 2.23 2.02; Si14 1.05 3.11 1.73; O15 0.65 1.96 2.90; Ir(s) 1.04 0.16 0.34; Ir(s) 3.87 0.19 0.12; Ir(s) 2.60 2.53 0.00; Ir(s) -0.37 2.51 -0.03; Ir(s) 1.11 4.93 0.15"}}, "run_times": ["a search for a fragment's poses with the learned potential PET-MAD (165 atoms): 1,881 s on 16 vCPUs (Intel Xeon).", "a search for a step's saddles with the learned potential PET-MAD (165 atoms): 2,111 s on 16 vCPUs (Intel Xeon).", "rev-vdW-DF2 search for a saddle and its ends in our DFT code, with the learned potential PET-MAD choosing the steps (165 atoms): 6,174 s on 16 vCPUs (Intel Xeon).", "rev-vdW-DF2 relaxation of a slab in our DFT code (150 atoms): 177 s on 16 vCPUs (AMD EPYC).", "a run of our DFT code that needed more memory, 2 runs (150 to 165 atoms): 260 to 1,010 s each on 16 vCPUs (AMD EPYC, Intel Xeon).", "rev-vdW-DF2 single point on a slab in our DFT code, with a search for lower electronic states, 2 runs (150 to 165 atoms): 962 to 2,163 s each on 32 vCPUs (AMD EPYC, Intel Xeon).", "r²SCAN+rVV10 single point on a slab in our DFT code, with a search for lower electronic states, 2 runs (150 to 165 atoms): 475 to 1,124 s each on 16 vCPUs (AMD EPYC, Intel Xeon).", "optB88-vdW single point on a slab in our DFT code, with a search for lower electronic states, 2 runs (150 to 165 atoms): 189 to 411 s each on 16 vCPUs (AMD EPYC).", "RPBE single point on a slab in our DFT code, with a search for lower electronic states, 2 runs (150 to 165 atoms): 123 to 563 s each on 16 vCPUs (AMD EPYC, Intel Xeon).", "rev-vdW-DF2 single point on a slab in our DFT code, with a search for lower electronic states (150 atoms): 111 s on 16 vCPUs (AMD EPYC).", "searches for saddles and their ends with a learned potential, and not DFT (165 atoms): 33 s on one shared H100.", "rev-vdW-DF2 force constants of an adsorbate by finite differences in our DFT code, 3 runs (165 atoms): 1,516 to 4,478 s each on 16 vCPUs (AMD EPYC, Intel Xeon)."]}